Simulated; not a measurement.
{"formula": "Rb2NaYF6", "space_group": "Fm-3m", "property": "Seebeck coefficient against doping and temperature", "of": {"carriers": "holes"}, "method": {"name": "Boltzmann equation at a constant relaxation time, on r²SCAN's bands with spin–orbit coupling", "program": "The DFT code and BoltzTraP2 26.3.1", "known_error": "In our only tests with gaps over 1 eV in r²SCAN, on three oxides and TiCoSb, whose gaps reach 2.2 eV, it fell short of all 14 measured coefficients, typically by a third."}, "notes": ["BoltzTraP2 interpolated the bands from 36 k-points that symmetry leaves distinct, and misses further points near the edges by about 2 meV.", "Each mass is that of one parabolic band with as many holes and the same conductivity or Seebeck coefficient.", "While one sign of carrier conducts, the coefficient depends on how the relaxation time changes with energy, and not on its length. The second set of values has scattering in proportion to the density of states, which in doped crystals missed measurements by more, nearly always falling short, and sometimes had the wrong sign.", "Doping only moves the Fermi level in the static crystal's bands, which is crude at 10²¹ per cm³. Phonon drag and polarons are left out, and whether the crystal can be so doped or so heated isn't calculated.", "The remaining notes are on the crystal's structure and ground state.", "The gap of a halide in r²SCAN is typically 25 to 35% too narrow, by our tests."], "caution": "Some of these results are doubtful; see the notes after them.", "structure": {"cell": {"a": 8.829}, "sites": [["Rb", "8c", 0.25, 0.25, 0.25], ["Na", "4a", 0, 0, 0], ["Y", "4b", 0.5, 0.5, 0.5], ["F", "24e", 0.2554, 0, 0]], "relaxed_in": "r²SCAN", "starting_structure": "a measured one from the Crystallography Open Database"}, "values": {"net_doping_per_cm3": [1e+18, 1e+19, 1e+20, 1e+21], "seebeck_coefficient_microvolt_per_K": {"300 K": [834, 636, 437, 237], "600 K": [878, 680, 482, 282], "900 K": [910, 712, 514, 315]}, "seebeck_coefficient_with_scattering_by_density_of_states_microvolt_per_K": {"300 K": [809, 611, 413, 218], "600 K": [856, 658, 459, 260], "900 K": [889, 690, 492, 293]}, "conductivity_over_relaxation_time_1e18_per_ohm_m_s": {"300 K": [0.0048, 0.048, 0.48, 4.7], "600 K": [0.0035, 0.035, 0.35, 3.4], "900 K": [0.0026, 0.026, 0.26, 2.5]}, "fermi_level_below_the_valence_band_top_eV": {"300 K": [-0.19, -0.13, -0.07, -0.01], "600 K": [-0.43, -0.32, -0.2, -0.07], "900 K": [-0.7, -0.52, -0.34, -0.16]}, "conductivity_mass_in_electron_masses": {"300 K": [5.9, 5.9, 5.9, 6.0], "600 K": [8.0, 8.0, 8.0, 8.2], "900 K": [11, 11, 11, 11]}, "seebeck_mass_in_electron_masses": {"300 K": [14, 14, 14, 13], "600 K": [9.8, 9.8, 9.8, 9.5], "900 K": [8.4, 8.4, 8.4, 8.2]}, "highest_power_factor_over_relaxation_time_1e10_W_per_m_K2_s": {"300 K": 27, "600 K": 27, "900 K": 25}, "doping_at_that_power_factor_per_cm3": {"300 K": 1e+21, "600 K": 1e+21, "900 K": 1e+21}, "seebeck_coefficient_at_that_power_factor_microvolt_per_K": {"300 K": 237, "600 K": 282, "900 K": 315}, "gap_of_these_bands_eV": 7.59}, "ground_state": {"method": "r²SCAN", "program": "dft", "energy_above_hull_meV_per_atom": 3, "magnetic_order": "none"}, "notes_on_the_results": {"notes": ["The holes are so heavy that they may hop rather than move in bands, which the calculation assumes.", "The bands have a gap of 7.59 eV, against a gap of 7.60 eV without spin–orbit coupling.", "Within 0.3 eV of their top, the valence bands have maxima at Γ (one valley, shared by 2 bands), at Γ (one valley, 0.03 eV lower), at Γ (one valley, shared by 2 bands, 0.13 eV lower), at Γ (one valley, 0.21 eV lower) and further off at other points. Valleys with a barrier of under 15 meV between them count as one.", "The highest power factor is sought among the dopings of 10¹⁷ to 10²¹ per cm³ that give the coefficient the carriers' own sign, and leave the Fermi level within 0.5 eV of the gap. At 300, 600 and 900 K it is still rising at one of those limits."]}, "run_times": {"this_property": ["r²SCAN+SOC single point with band energies, 2 runs (10 atoms, 4×4×4 k-mesh): 8 s (bands at 16 k-points) and 8 s (bands at 38 k-points) on 16 vCPUs (Intel Xeon).", "r²SCAN+SOC single point with band energies (10 atoms, 4×4×4 k-mesh, bands at 10 k-points): 14 s on 4 vCPUs (Intel Xeon).", "BoltzTraP2, band interpolation and Boltzmann transport (10 atoms, 16 bands, 36 irreducible k-points): 8 s on 4 vCPUs (AMD EPYC).", "BoltzTraP2, band interpolation and search for valleys (10 atoms, 16 bands, 36 irreducible k-points): 3 s on 4 vCPUs (AMD EPYC).", "Together these used 5.9 vCPU-minutes."]}}